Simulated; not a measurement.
{"formula": "Ba2ThTiS6", "space_group": "C2/m", "property": "Bader charges", "method": {"name": "r²SCAN+rVV10, with Bader's analysis of the density", "program": "our DFT code", "known_error": "In our tests on over 100 crystals, our DFT code's and VASP's mean charges of an element differed by 0.01 e in the median, and by about 0.3 e at most, in perchlorates, where our DFT code's match a calculation with all the electrons."}, "notes": ["A Bader charge is not an oxidation state: in a salt it's usually smaller, and in an alloy it also counts how the atoms share the space.", "Our own script averages the atoms' charges, and gives any maximum of the density on a bond between two like atoms of a non-metal or metalloid to those atoms.", "The values leave out spin–orbit coupling."], "caution": "The crystal's structure or ground state is in some doubt; see the notes after the results.", "values": {"mean_charges_e": {"Ba": 1.54, "Th": 2.31, "Ti": 1.93, "S": -1.22}, "mean_basin_volumes_Å3": {"Ba": 27.4, "Th": 20.0, "Ti": 8.8, "S": 29.2}}, "structure": {"cell": {"a": 12.291, "b": 7.092, "c": 7.274, "beta": 125.22}, "sites": [["Ba", "4i", 0.2457, 0, 0.7373], ["Th", "2a", 0, 0, 0], ["Ti", "2d", 0, 0.5, 0.5], ["S", "4i", 0.2659, 0, 0.1895], ["S", "8j", 0.0417, 0.262, 0.3082]], "relaxed_in": "r²SCAN+rVV10", "starting_structure": "a calculated one from the Alexandria database"}, "ground_state": {"method": "r²SCAN+rVV10", "program": "our DFT code", "energy_above_hull_meV_per_atom": 81, "magnetic_order": "none"}, "notes_on_the_results": {"notes": ["The remaining notes are on the crystal's structure and ground state.", "At its size, the gap in r²SCAN+rVV10 is typically 20 to 40% too narrow, by our tests, and can be under half the real one."]}, "run_times": {"this_property": ["Our DFT code, r²SCAN+rVV10 single point with Bader charges (10 atoms, 144 k-points): 47 s on 4 vCPUs (Intel Xeon)."]}}